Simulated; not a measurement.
{"formula": "ZnSnSb2", "space_group": "I-42d", "property": "relaxed structure and ground state", "method": {"name": "r²SCANh", "program": "dft", "in_general": "The crystal is relaxed with density functional theory in a plane-wave PAW code, using r²SCANh, a hybrid of r²SCAN with a tenth of exact exchange, with spin. DFT starts from a learned potential's guess (PET-MAD or PET-OMat) where that lies near the starting structure, and from the starting structure too where the guess goes far. A few collinear magnetic orders are tried wherever a moment survives, and the relaxation keeps the starting symmetry unless such an order lowers it. All this is at 0 K, for perfectly ordered crystals, without zero-point energy, spin–orbit coupling, a Hubbard U or long-range dispersion forces. Here r²SCAN relaxes each crystal first and searches its magnetic orders. r²SCANh then relaxes it again on a coarser k-mesh, and its energy is corrected to the usual mesh by the change that r²SCAN shows between the two. That leaves an error of about 2 meV per atom in an insulator, and up to 20 in a metal. Where both functionals give a crystal no moments and a gap of over 0.15 eV, and r²SCAN shows that the coarser mesh displaces its structure, that is corrected in the same way."}, "structure": {"cell": {"a": 6.298, "c": 12.636}, "sites": [["Zn", "4a", 0, 0, 0], ["Sn", "4b", 0, 0, 0.5], ["Sb", "8d", 0.2257, 0.25, 0.125]], "relaxed_in": "r²SCANh", "starting_structure": "a calculated one from the Materials Project", "before_relaxation": {"space_group": "I-42d", "cell": {"a": 6.312, "c": 12.686}, "sites": [["Zn", "4a", 0, 0, 0], ["Sn", "4b", 0, 0, 0.5], ["Sb", "8d", 0.2242, 0.25, 0.125]]}}, "values": {"volume_Å3_per_atom": 31.33, "density_g_per_cm3": 5.67, "formation_energy_eV_per_atom": -0.135, "band_gap_eV": 0.63, "least_direct_gap_eV": 0.63, "magnetic_order": "none"}, "notes_on_the_results": {"notes": ["Relaxed ZnSnSb₂: space group I-42d, 8 atoms in the primitive cell, 31.33 Å³ per atom, 5.67 g/cm³", "Neighbours: Zn has 4 Sb at 2.64 Å [tetrahedron]. Sn has 4 Sb at 2.82 Å [tetrahedron]. Sb has 2 Zn at 2.64 Å and 2 Sn at 2.82 Å.", "Formation energy: −0.135 eV per atom, from hcp Zn (space group P6_3/mmc), grey Sn (space group Fd-3m) and rhombohedral Sb (space group R-3m).", "Magnetism: no moments.", "r²SCAN had relaxed the crystal to 31.54 Å³ per atom.", "Band gap (r²SCANh): 0.63 eV, direct, at Γ. On this structure r²SCAN's gap is 0.23 eV, and direct."]}, "run_times": {"this_calculation": ["r²SCAN single point, 7 runs (8 atoms): from 3 s (75 k-points, light settings) to 18 s (36 k-points, spin-polarised) on 4 vCPUs, summing to 76 s.", "r²SCAN relaxation (8 atoms, 75 k-points, 4 steps): 44 s on 4 vCPUs (Intel Xeon Platinum 8488C).", "r²SCANh relaxation (8 atoms, 32 k-points, 4 steps): 90 s on 16 vCPUs (AMD EPYC).", "r²SCAN single point with band energies, 3 runs (8 atoms, 5×5×5 k-mesh): from 11 s (bands at 10 k-points) to 23 s (bands at 61 k-points) on 4 vCPUs (AMD EPYC), summing to 47 s.", "r²SCANh single point (8 atoms, 75 k-points): 26 s on 16 vCPUs (AMD EPYC).", "r²SCANh single point with band energies, 2 runs (8 atoms, 75 k-points, bands at 3 k-points): 46 to 48 s each on 16 vCPUs (AMD EPYC).", "Together these used 67 vCPU-minutes."]}}